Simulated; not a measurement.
{"formula": "ZrTiO4", "space_group": "P2/c", "property": "point defect", "of": {"defect": "Fe on Zr's site"}, "method": {"name": "HSE06 supercell at one k-point, with the atoms held where r²SCAN left them after a search in PBEsol, and corrected for its size", "program": "VASP 6.6.1, with our DFT code for the band gap and the permittivities, and pydefect 0.10.1 for the correction", "known_error": "Twelve levels of V to Ni in five semiconductors, none an oxide or halide, lay 0.2 eV too near the valence band on average and up to 0.75."}, "notes": ["Charges from +4 to −4 were calculated, in a supercell of 96 atoms whose images lie 10.4 Å apart. There, at one mean-value k-point, away from Γ, VASP relaxed 51 defect structures with PBEsol, and then, with r²SCAN, the best at each charge that the defect held. A relaxation stops, often at its first step in the second functional, once it is predicted to gain under 4 meV more in the first or 8 meV in the second, and that gain is counted. One that runs out of steps may have up to 50 meV left. The size correction (after Kumagai and Oba) uses a static permittivity of 20 to 43 by axis.", "Where Fe has a partly filled d or f shell, its levels are less sure, since its structures and spins come from semilocal functionals, and a hybrid too can misplace such a shell.", "In such a compound of Ti, HSE06's gap may be too wide as well as too narrow, and the levels' depths err with it.", "The remaining notes are on the crystal's structure and ground state.", "In a wide-gap oxide of Ti, V, Nb, Ta, Mo or W, the gap in r²SCAN is typically 0 to 15% below the measured edge of absorption, by our tests."], "caution": "Some of these results are doubtful; see the notes after them.", "values": {"host_band_gap_eV": 4.74, "stable_charges": [4, 3, -1, -2], "further_charges_may_be_stable": true, "transition_levels": [{"charges": "+4/+3", "above_valence_band_eV": 0.66, "below_conduction_band_eV": 4.08}, {"charges": "+3/-1", "above_valence_band_eV": 0.93, "below_conduction_band_eV": 3.81}, {"charges": "-1/-2", "above_valence_band_eV": 3.01, "below_conduction_band_eV": 1.73}]}, "structure": {"cell": {"a": 4.901, "b": 5.186, "c": 5.047, "beta": 97.34}, "sites": [["Zr", "2e", 0, 0.237, 0.25], ["Ti", "2f", 0.5, 0.6948, 0.25], ["O", "4g", 0.239, 0.0776, 0.5915], ["O", "4g", 0.2558, 0.4355, 0.9941]], "relaxed_in": "r²SCAN", "starting_structure": "a calculated one from the Alexandria database"}, "ground_state": {"method": "r²SCAN", "program": "our DFT code", "energy_above_hull_meV_per_atom": 5, "magnetic_order": "none"}, "notes_on_the_results": {"notes": ["VASP then ran HSE06 on nine of the defect's structures and on the perfect cell, with the atoms held. Those are the states that were stable in r²SCAN or might become so, with any other spin that lay lowest in PBEsol but that neither of the two could hold, and the hybrid hasn't tested any other charge. The valence-band top is the perfect cell's highest level, moved by r²SCAN's step from its k-point to the true top, and the gap of 4.7 eV is HSE06's by our DFT code.", "As the Fermi level rises through the gap, the defect's charge goes from +4 to +3, then −1, then −2. (+4/+3) lies 0.66 eV above the valence-band top and 4.08 eV below the conduction-band bottom. (+3/−1) lies 0.93 eV above the valence-band top and 3.81 eV below the conduction-band bottom. It takes more than one electron at once (negative U), and there the charge +2 lies 0.82 eV higher, +1 lies 0.48 eV higher and 0 lies 0.12 eV higher. (−1/−2) lies 3.01 eV above the valence-band top and 1.73 eV below the conduction-band bottom.", "Counting from the valence-band top, the study from r²SCAN's energies, in the same gap, has (+4/+3) at 0.69 eV; (+3/+1) at 1.10 eV; (+1/0) at 1.20 eV; (0/−1) at 1.47 eV; (−1/−2) at 3.31 eV.", "At a charge of −2, with four unpaired electrons and 94% of the atoms' spin on one Fe, it has 6 O at 2.03 to 2.29 Å, where Zr had 8 O at 2.12 to 2.36 Å (of which 2 O are now 2.85 Å away). At a charge of −1, with five unpaired electrons and 87% of the atoms' spin on one Fe, it has 6 O at 1.97 to 2.25 Å, where Zr had 8 O at 2.12 to 2.36 Å (of which 2 O are now 2.89 Å away), and lies 0.3 Å off the site. At a charge of +3, with three unpaired electrons and 90% of the atoms' spin on one Fe, it has 6 O at 1.79 to 1.93 Å, where Zr had 8 O at 2.12 to 2.36 Å (of which 2 O are now 2.71 to 3.24 Å away), and lies 0.6 Å off the site, and one O atom has moved 1.3 Å towards the defect's site, and two O have formed a bond of 1.46 Å. At a charge of +4, with four unpaired electrons and 70% of the atoms' spin on one Fe, it has 6 O at 1.75 to 1.96 Å, where Zr had 8 O at 2.12 to 2.36 Å (of which 2 O are now 2.72 to 3.20 Å away), and lies 0.7 Å off the site, and one O atom has moved 1.2 Å towards the defect's site, and two O have formed a bond of 1.33 Å.", "In HSE06 some of the charge is in a band at a charge of −3 and −4, so those are left out.", "At a charge of +4, HSE06 leaves a force of 1.2 eV/Å, net of any in the perfect cell, on an atom, so that state might gain up to some tenths of an eV by relaxing.", "These further numbers aren't settled. A state at a charge of −4 isn't counted, since some of the charge is in a band. If it is counted, then by HSE06's own states, at +4, +3, +2, +1, 0, −1, −2, −3 and −4, (−2/−4) lies 0.21 eV below the conduction-band bottom. The energy of so spread an electron depends on the cell. At its one k-point, the perfect crystal's lowest empty level lies 0.00 eV above the conduction-band bottom, and the electron gains up to 0.13 eV by exchange with itself.", "No charge more positive than +4 was calculated, though it may reach one, so a level may be missing. Only the nearest neighbours are listed, so longer bonds may be left out."]}, "run_times": {"this_property": ["Our DFT code, r²SCAN single point (12 atoms, 90 k-points): 8 s on 4 vCPUs (AMD EPYC).", "Our DFT code, HSE06 single point with band energies (12 atoms, 40 k-points, bands at 6 k-points): 50 s on 16 vCPUs (AMD EPYC).", "Our DFT code, r²SCAN single point with band energies (12 atoms, 160 k-points, bands at 4 k-points): 12 s on 4 vCPUs (AMD EPYC).", "Our DFT code, r²SCAN DFPT Γ-point phonons, permittivity and Born charges with their ground state (12 atoms, 90 k-points, further k-points of its own for the field's response): 20 s on 16 vCPUs (AMD EPYC).", "pydefect, finite-size charge corrections, 64 runs: 1 to 5 s each on 4 vCPUs, summing to 2.8 min.", "Its runs, timed or not, include those on the perfect crystal, and the semilocal search for the defect's structures."]}}